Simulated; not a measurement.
{"material": "amorphous TiZrO₄ on Ge", "family": "amorphous insulators on silicon, germanium and other cubic channels", "design": {"channel": "Ge", "host": "Ti", "guest": "Zr", "share": 0.5, "nitrogen": 0}, "what": "one cell of amorphous TiZrO₄", "formula": "Ti17Zr17O68", "method": "Quenched from the melt with the learned potential PET-MAD, which also gave the vibrations, and relaxed with its cell in r²SCAN (our DFT code). The gap with vibrations is from one snapshot, so its difference from the gap at rest is noisy. A gap is at Γ. It passes over one filled level for every 20 anions, and up to as many empty ones that are spread over fewer than ten atoms. The optical permittivity is from r²SCAN in VASP.", "check_against_measurements": {"summary": "This method failed its check, against internal photoemission from one group on 12 channels and photoemission from seven groups on silicon. Between channels, a change in the insulator's conduction edge over the channel's valence edge was 0.68 eV off (root mean square), where 0.5 was allowed and predicting no change gives 0.70. A change of insulator was 0.69 eV off for electrons, against 0.64, and 0.87 for holes, against 0.92. Without silica, both were about twice as far off as predicting no change. Against internal photoemission, the conduction edges of insulators other than silica lay 0.5 eV too low on silicon, on average, and 0.5 eV too high on germanium. Barriers for holes were 0.7 eV too high on average, and Al₂O₃'s and HfO₂'s on silicon 0.9 to 2.3 eV too high. Nine of the alloy channels weren't compared, SiGe among them. The channel's gap, which the barrier for electrons subtracts, is unchecked, as are the density, the permittivity and the bonds.", "properties": {}}, "caveats": ["By our own rule, a cell is partly crystallised if its cations' strongest Bragg peak is over half a perfect crystal's. Glassy ones have 0.15 to 0.4 of it, and some lie between.", "The hybrid's gaps of these glasses can miss those of real films by about 2 eV either way. Silica's is 9.9 eV against a measured 8.9 (Afanas'ev and Stesmans, 2000)."], "quench_ps": 13.8, "partly_crystallised": false, "density_g_cm3": 4.396, "optical_permittivity_zz": 4.543, "gap_ev": {"r2scan": 3.377, "hse06": 4.572, "dielectric_dependent_pbe0": 5.055, "dielectric_dependent_pbe0_with_vibrations": 5.098}, "cations": {"Ti": {"anions_around": 5.824, "median_bond_angstrom": 1.943}, "Zr": {"anions_around": 6.353, "median_bond_angstrom": 2.116}}, "largest_force_left_ev_angstrom": 0.026, "structure_from_learned_potential": {"lattice_angstrom": [[10.94, 0.0, 0.0], [0.0, 10.94, 0.0], [0.0, 0.0, 10.94]], "sites_fractional": [["O", 0.6856, 0.0093, 0.0974], ["O", 0.2844, 0.284, 0.978], ["O", 0.2198, 0.8018, 0.1837], ["O", 0.0295, 0.675, 0.1292], ["Zr", 0.6427, 0.0443, 0.5181], ["O", 0.6099, 0.1585, 0.9323], ["O", 0.8627, 0.5206, 0.223], ["O", 0.8502, 0.0376, 0.8356], ["O", 0.8361, 0.9271, 0.5182], ["Zr", 0.0252, 0.8502, 0.1908], ["Ti", 0.8613, 0.6246, 0.0969], ["Ti", 0.504, 0.008, 0.0093], ["O", 0.2881, 0.0174, 0.5915], ["O", 0.6137, 0.8278, 0.2777], ["Ti", 0.6992, 0.129, 0.7961], ["O", 0.5115, 0.4256, 0.762], ["O", 0.825, 0.2167, 0.1997], ["Ti", 0.118, 0.5486, 0.9142], ["Zr", 0.4566, 0.2775, 0.5894], ["O", 0.7619, 0.525, 0.7913], ["O", 0.3402, 0.7308, 0.4207], ["O", 0.1677, 0.4758, 0.0595], ["O", 0.0669, 0.618, 0.7531], ["O", 0.0123, 0.9583, 0.6713], ["Ti", 0.2002, 0.6232, 0.1427], ["O", 0.7449, 0.7549, 0.7176], ["Ti", 0.807, 0.3145, 0.5805], ["Zr", 0.4401, 0.7775, 0.2612], ["O", 0.713, 0.0498, 0.3445], ["O", 0.0457, 0.7975, 0.374], ["O", 0.2335, 0.5597, 0.5947], ["O", 0.4364, 0.8705, 0.0969], ["O", 0.3022, 0.2148, 0.4737], ["O", 0.5013, 0.1343, 0.1589], ["Zr", 0.2611, 0.8746, 0.006], ["Ti", 0.3501, 0.8766, 0.5357], ["O", 0.9546, 0.8287, 0.8371], ["Ti", 0.8466, 0.8963, 0.7082], ["Zr", 0.1683, 0.6675, 0.4529], ["Zr", 0.6707, 0.226, 0.1112], ["Zr", 0.8507, 0.6147, 0.6369], ["O", 0.6917, 0.976, 0.6972], ["Ti", 0.178, 0.1441, 0.5638], ["O", 0.1575, 0.5578, 0.2985], ["O", 0.3494, 0.0324, 0.9614], ["Zr", 0.5633, 0.8166, 0.7267], ["Zr", 0.3899, 0.1275, 0.3071], ["Ti", 0.2003, 0.2655, 0.1424], ["Zr", 0.6021, 0.5323, 0.4637], ["O", 0.9432, 0.5356, 0.9579], ["O", 0.7988, 0.2642, 0.757], ["O", 0.0691, 0.3118, 0.2367], ["O", 0.3863, 0.9495, 0.3563], ["O", 0.9537, 0.7605, 0.6066], ["O", 0.9004, 0.327, 0.4305], ["O", 0.1998, 0.6887, 0.9644], ["O", 0.9139, 0.4342, 0.6621], ["O", 0.5497, 0.9163, 0.8775], ["O", 0.8017, 0.1546, 0.536], ["O", 0.2311, 0.12, 0.2029], ["O", 0.5211, 0.1669, 0.4455], ["O", 0.0751, 0.1781, 0.9672], ["Zr", 0.992, 0.4493, 0.3253], ["Ti", 0.7388, 0.9219, 0.2211], ["O", 0.3334, 0.2664, 0.7423], ["Zr", 0.4605, 0.4561, 0.1886], ["O", 0.607, 0.3577, 0.2214], ["O", 0.515, 0.6593, 0.8311], ["O", 0.0874, 0.9427, 0.0395], ["O", 0.4384, 0.4512, 0.5316], ["O", 0.3706, 0.6238, 0.1506], ["O", 0.5609, 0.6463, 0.5949], ["O", 0.6564, 0.3641, 0.5422], ["O", 0.1245, 0.314, 0.5883], ["O", 0.492, 0.4286, 0.0051], ["O", 0.0674, 0.3892, 0.8233], ["O", 0.7032, 0.6213, 0.0398], ["O", 0.8436, 0.7944, 0.1518], ["O", 0.1836, 0.8915, 0.8289], ["O", 0.3776, 0.7717, 0.6763], ["Ti", 0.8638, 0.4068, 0.8566], ["Zr", 0.4048, 0.5793, 0.6793], ["O", 0.3341, 0.3307, 0.2305], ["O", 0.2889, 0.4988, 0.8296], ["O", 0.5835, 0.1647, 0.6721], ["O", 0.754, 0.3651, 0.9718], ["Ti", 0.1653, 0.2519, 0.8525], ["O", 0.7779, 0.5796, 0.4817], ["Ti", 0.0939, 0.4603, 0.64], ["Ti", 0.3884, 0.3723, 0.8687], ["Zr", 0.6186, 0.5337, 0.9094], ["Ti", 0.0887, 0.7906, 0.7327], ["O", 0.0574, 0.0761, 0.4607], ["O", 0.5269, 0.5888, 0.3085], ["O", 0.026, 0.5413, 0.497], ["O", 0.1693, 0.8178, 0.5702], ["Ti", 0.9987, 0.9099, 0.4996], ["O", 0.1277, 0.1328, 0.7441], ["O", 0.5219, 0.9053, 0.5577], ["Zr", 0.8799, 0.1441, 0.3539], ["Zr", 0.0328, 0.0158, 0.8685], ["O", 0.9191, 0.9824, 0.2687]]}, "structure_after_r2scan": {"lattice_angstrom": [[11.193, -0.231, 0.114], [-0.231, 11.015, -0.248], [0.114, -0.248, 10.589]], "sites_fractional": [["O", 0.6628, 0.9543, 0.0773], ["O", 0.2723, 0.2846, 0.9858], ["O", 0.2129, 0.8019, 0.184], ["O", 0.0216, 0.6856, 0.0903], ["Zr", 0.6649, 0.0282, 0.5126], ["O", 0.6184, 0.1487, 0.9384], ["O", 0.8699, 0.52, 0.2135], ["O", 0.8576, 0.0426, 0.8451], ["O", 0.8476, 0.93, 0.529], ["Zr", 0.0294, 0.8569, 0.1995], ["Ti", 0.8455, 0.6334, 0.1021], ["Ti", 0.5093, 0.0013, 0.006], ["O", 0.3142, 0.0169, 0.6137], ["O", 0.5975, 0.8197, 0.2942], ["Ti", 0.7137, 0.1216, 0.8004], ["O", 0.5123, 0.4152, 0.7582], ["O", 0.7971, 0.2151, 0.1806], ["Ti", 0.0665, 0.5849, 0.9281], ["Zr", 0.4899, 0.2691, 0.5818], ["O", 0.7457, 0.5183, 0.7716], ["O", 0.33, 0.7282, 0.4189], ["O", 0.1371, 0.486, 0.0395], ["O", 0.0647, 0.6266, 0.7539], ["O", 0.0179, 0.9648, 0.6826], ["Ti", 0.1987, 0.6312, 0.127], ["O", 0.7515, 0.7504, 0.7151], ["Ti", 0.8049, 0.3102, 0.5739], ["Zr", 0.4287, 0.7713, 0.2597], ["O", 0.7399, 0.0274, 0.3283], ["O", 0.0489, 0.7995, 0.3782], ["O", 0.2332, 0.5614, 0.5898], ["O", 0.4269, 0.8673, 0.0963], ["O", 0.333, 0.2101, 0.4744], ["O", 0.5126, 0.1405, 0.1635], ["Zr", 0.2609, 0.8868, 0.0065], ["Ti", 0.3572, 0.8736, 0.5469], ["O", 0.9586, 0.8367, 0.8484], ["Ti", 0.8534, 0.8951, 0.712], ["Zr", 0.1613, 0.6727, 0.4582], ["Zr", 0.6499, 0.2637, 0.1089], ["Zr", 0.8519, 0.6151, 0.6223], ["O", 0.7005, 0.9682, 0.7023], ["Ti", 0.2204, 0.1524, 0.5973], ["O", 0.1423, 0.5717, 0.2846], ["O", 0.356, 0.0388, 0.9739], ["Zr", 0.5691, 0.8022, 0.7159], ["Zr", 0.4, 0.1115, 0.3165], ["Ti", 0.1928, 0.2439, 0.1553], ["Zr", 0.603, 0.5223, 0.4402], ["O", 0.8997, 0.5591, 0.946], ["O", 0.8119, 0.2594, 0.7544], ["O", 0.0518, 0.2847, 0.2508], ["O", 0.3847, 0.9407, 0.3627], ["O", 0.9612, 0.7633, 0.6056], ["O", 0.8876, 0.3384, 0.4172], ["O", 0.2037, 0.6979, 0.9538], ["O", 0.9101, 0.4359, 0.6517], ["O", 0.5297, 0.9111, 0.8622], ["O", 0.8179, 0.1542, 0.5121], ["O", 0.2418, 0.1096, 0.2117], ["O", 0.5459, 0.1432, 0.4381], ["O", 0.0556, 0.1994, 0.0044], ["Zr", 0.9941, 0.4504, 0.3148], ["Ti", 0.7152, 0.8982, 0.2134], ["O", 0.3657, 0.2313, 0.7239], ["Zr", 0.4387, 0.4585, 0.1885], ["O", 0.5882, 0.3823, 0.2494], ["O", 0.5133, 0.6478, 0.827], ["O", 0.0906, 0.9565, 0.0512], ["O", 0.4464, 0.4376, 0.521], ["O", 0.3599, 0.6169, 0.1357], ["O", 0.559, 0.6365, 0.5823], ["O", 0.6624, 0.3649, 0.5331], ["O", 0.1429, 0.3198, 0.6008], ["O", 0.4943, 0.4085, 0.0076], ["O", 0.0343, 0.4114, 0.8319], ["O", 0.6899, 0.6248, 0.0505], ["O", 0.8488, 0.799, 0.1777], ["O", 0.1834, 0.9107, 0.8316], ["O", 0.3834, 0.7596, 0.6736], ["Ti", 0.849, 0.4135, 0.8411], ["Zr", 0.4046, 0.5648, 0.6697], ["O", 0.3058, 0.345, 0.2344], ["O", 0.2825, 0.4502, 0.8031], ["O", 0.6177, 0.1614, 0.6635], ["O", 0.7359, 0.376, 0.9649], ["Ti", 0.1326, 0.2906, 0.893], ["O", 0.7734, 0.5875, 0.465], ["Ti", 0.097, 0.4617, 0.6457], ["Ti", 0.3858, 0.3449, 0.8534], ["Zr", 0.6116, 0.5283, 0.906], ["Ti", 0.0891, 0.8007, 0.7369], ["O", 0.1085, 0.0755, 0.5009], ["O", 0.505, 0.5961, 0.3066], ["O", 0.027, 0.5367, 0.4935], ["O", 0.1772, 0.8256, 0.5772], ["Ti", 0.0115, 0.9296, 0.4981], ["O", 0.1337, 0.1615, 0.7789], ["O", 0.532, 0.8973, 0.5547], ["Zr", 0.8871, 0.1609, 0.325], ["Zr", 0.0369, 0.0272, 0.8805], ["O", 0.9787, 0.0049, 0.3099]]}, "run_times": ["r²SCAN and HSE06 on the channel's crystal in our DFT code (8 atoms): 44 s on 16 vCPUs (Intel Xeon).", "melt, quench and vibrations of the glass with PET-MAD, 6 runs (102 atoms): 2,194 to 2,391 s each on 4 vCPUs (AMD EPYC).", "r²SCAN relaxation of the glass in our DFT code, 6 runs (102 atoms): 197 to 499 s each on 16 vCPUs (AMD EPYC, Intel Xeon).", "levels of the glass in our DFT code, once with HSE06 and twice with dielectric-dependent PBE0, 6 runs (102 atoms): 235 to 351 s each on 16 vCPUs (AMD EPYC, Intel Xeon).", "melt and quench of the insulator on the channel with PET-MAD, 10 runs (230 atoms): 621 to 3,960 s each on 16 vCPUs (AMD EPYC, Intel Xeon).", "r²SCAN relaxation of the stack in our DFT code, 10 runs (230 atoms): 264 to 500 s each on 16 vCPUs (AMD EPYC, Intel Xeon)."]}